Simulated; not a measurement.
{"formula": "ScV2Fe9", "space_group": "R-3m", "property": "magnetic ground state among collinear orders", "method": {"name": "r²SCAN", "program": "dft", "known_error": "On metals of V to Ni other than oxides and halides in our tests, it told rightly whether a magnet has a net moment or is an antiferromagnet in 82 of 96, made strong magnets' net moments 14% too large on average, and gave moments to 13 of 22 that have no magnetic order. Its competing phases and elements may have used any of our builds. Put on one zero, their energies agreed within 0.13 meV per atom in nine of ten, but about one magnetic run in fifty ended in another state."}, "notes": ["The moments are spins alone, and a site's is that within a sphere whose radius is about 0.4 of its atom's shortest bond.", "A label such as Fe1 counts that element's sites, in the structure's order.", "Moments that are too large can reverse the polarisation's sign, as they do in iron.", "r²SCAN puts the magnetic metals Cr, Fe and Co too low in energy beside many of their compounds, so one that has been made can seem unstable, most of all where that element is among its competing phases.", "In our tests r²SCAN made most magnetic metals' net moments too large, a few by over half. A weak moment can be several times too large, and even a large one may not be real."], "caution": "Some of these results are doubtful; see the notes after them.", "values": {"magnetic_order": "ferrimagnetic", "kind_of_order_is_decided_in_this_method": true, "net_moment_μB_per_formula_unit": 15.84, "magnetisation_T": 1.16, "site_moments_μB": {"Sc": -0.46, "V": -2.37, "Fe1": 2.34, "Fe2": 2.69, "Fe3": 2.59}, "spin_polarisation_at_fermi_level_percent": -47, "list_of_orders": [{"order": "the ground state's order (spins opposed in none of the Fe1–Fe3 pairs at 2.36 Å, none of the Fe2–Fe3 pairs at 2.44 Å, none at 2.47 Å and all of the Fe3–V pairs at 2.78 Å)", "energy_meV_per_magnetic_atom": 0}, {"order": "spins opposed in half of the Fe1–Fe3 pairs at 2.36 Å, none of the Fe2–Fe3 pairs at 2.44 Å, none at 2.47 Å and all of the Fe3–V pairs at 2.78 Å", "energy_meV_per_magnetic_atom": 83}, {"order": "spins opposed in none of the Fe1–Fe3 pairs at 2.36 Å, none of the Fe2–Fe3 pairs at 2.44 Å, all at 2.47 Å and all of the Fe3–V pairs at 2.78 Å", "energy_meV_per_magnetic_atom": 134}, {"order": "spins opposed in all of the Fe1–Fe3 pairs at 2.36 Å, all of the Fe2–Fe3 pairs at 2.44 Å, all at 2.47 Å and all of the Fe3–V pairs at 2.78 Å", "energy_meV_per_magnetic_atom": 310}]}, "structure": {"cell": {"a": 4.854, "c": 23.448}, "sites": [["Sc", "3a", 0, 0, 0], ["V", "6c", 0, 0, 0.1437], ["Fe", "3b", 0, 0, 0.5], ["Fe", "6c", 0, 0, 0.333], ["Fe", "18h", 0.1659, 0.8341, 0.2474]], "relaxed_in": "r²SCAN", "starting_structure": "a calculated one from the Alexandria database"}, "ground_state": {"method": "r²SCAN", "program": "dft", "energy_above_hull_meV_per_atom": 100}, "notes_on_the_results": {"notes": ["By their coarse meshes of k-points, the list's energies can be several meV off.", "The polarisation is averaged over about 0.1 eV, and is negative since it favours the minority spin.", "Spins are parallel out to 2.47 Å, and opposed in all of the Fe3–V pairs at 2.78 Å and in all at 2.80 Å.", "This is the lowest state found from 85 collinear starts. The list's distances and energies, per V or Fe atom, are from rougher runs with fewer k-points, on the structure relaxed from parallel spins. Some spins of a parallel start turned over by themselves, so there is no relaxed parallel state to compare with. The list leaves out further states, from +134 up."]}}